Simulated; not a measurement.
{"formula": "C10H18Cu2N4O10", "space_group": "P-1", "property": "relaxed structure and formation energy", "method": {"name": "r²SCAN+rVV10", "program": "dft", "known_error": "On molecular and organic crystals with hydrogen in our tests, none with a Hubbard U, it put 14 formation energies 0.1 eV per atom below their measured enthalpies, and made volumes 5% too small, on average. Its competing phases and elements may have used any of our builds. Put on one zero, their energies agreed within 0.13 meV per atom in nine of ten, but about one magnetic run in fifty ended in another state."}, "notes": ["The hull is built from a list of measured and predicted phases of these elements, in the same method. Most of those were relaxed by a learned potential and then loosely by DFT, which in a few left the potential's cell as it was.", "The formula unit of a net moment is CuC₅O₅N₂H₉.", "In our tests the cohesive energies of 22 transition metals missed by 0.4 eV per atom on average, and a compound carries its elements' errors in proportion.", "The formation energy leaves out zero-point energy, which matters with so much hydrogen, and in our tests those of compounds rich in N–H bonds lay 0.06 to 0.19 eV per atom below their measured enthalpies.", "An organic compound can lie far above the hull and still keep, since its bonds change only over high barriers.", "The groups are judged by their atoms' distances, and leave out bonds to metals.", "A label such as N1 counts that element's sites, in the structure's order.", "The formation energy is relative to N₂ molecules, H₂ molecules, fcc Cu, graphite and O₂ molecules.", "Our list of phases has no other structure of this formula, so none was compared.", "r²SCAN binds monovalent Cu in oxides too weakly against divalent Cu and the metal, by about 0.1 eV for each Cu atom in our test against measurement. So it makes Cu₂O unstable against CuO and Cu, though the real one is stable.", "Without a U, the gap in r²SCAN+rVV10 of a compound with moments on an open d shell can be several times too narrow.", "r²SCAN+rVV10 can choose the wrong magnetic order, or give one to a crystal that really has none."], "caution": "Some of these results are doubtful; see the notes after them.", "values": {"formation_energy_eV_per_atom": -0.632, "energy_above_hull_meV_per_atom": 117, "cohesive_energy_eV_per_atom": 4.61, "band_gap_eV": 1.75, "gap_is_direct": false, "least_direct_gap_eV": 2.21, "density_g_per_cm3": 2.05, "volume_Å3_per_atom": 8.85, "magnetic_order": "ferromagnetic", "kind_of_order_is_decided_in_this_method": false, "net_moment_μB_per_formula_unit": 1.0, "covalent_groups_of_non_metals_per_formula_unit": {"NH3": 4, "H2O": 2, "C10H2O8": 1}, "dimensions_of_bonding": 2, "is_polar": false, "nearest_neighbours_Å": {"H–O": 0.97, "N–H": 1.02, "H–C": 1.08, "C–O": 1.24, "C–C": 1.39, "Cu–O": 1.95}, "neighbours": {"N1 and N2": "3 H at 1.02 to 1.03 Å and 1 Cu at 1.97 to 1.99 Å", "H1, H3, H7 and H9": "1 N at 1.02 Å, facing 1 O at 2.11 to 2.22 Å (N–H···O 133 to 159°)", "H2": "1 N at 1.02 Å, facing 1 O at 2.34 Å (N–H···O 116°)", "H4 and H6": "1 O at 0.97 to 0.98 Å, facing 1 O at 1.81 to 1.88 Å (O–H···O 161 to 162°)", "H5": "1 C at 1.08 Å", "H8": "1 N at 1.03 Å, facing 1 O at 1.93 Å (N–H···O 166°)", "Cu": "3 O (1 at 1.95, 1 at 1.99 and 1 at 2.32 Å) and 2 N at 1.97 and 1.99 Å [distorted CuO₃N₂ square pyramid]", "C1 and C4": "2 O at 1.24 to 1.28 Å (125 to 127° apart) and 1 C at 1.50 Å", "C2": "1 H at 1.08 Å and 2 C at 1.39 Å (C–C–C 122°)", "C3 and C5": "3 C at 1.39 to 1.50 Å", "O1 and O5": "1 C at 1.24 to 1.25 Å", "O2": "1 C at 1.27 Å and 2 Cu at 1.99 and 2.32 Å", "O3": "2 H at 0.97 and 0.98 Å (105° apart)", "O4": "1 C at 1.28 Å and 1 Cu at 1.95 Å (C–O–Cu 133°)"}, "shortest_distances_of_other_pairs_Å": {"Cu–Cu": 3.43}, "lowest_mixture_of_other_formulas": [{"formula": "NH4HCO3", "space_group": "Pccn", "share_of_atoms": 0.682, "formation_energy_eV_per_atom": -0.965, "structure_is_from": "the Materials Project"}, {"formula": "C", "share_of_atoms": 0.148}, {"formula": "NH4CH2O2N", "space_group": "Ibam", "share_of_atoms": 0.125, "formation_energy_eV_per_atom": -0.731, "structure_is_from": "the Materials Project"}, {"formula": "Cu", "share_of_atoms": 0.045}], "energy_above_that_mixture_meV_per_atom": 117}, "measured": ["Measured at 120 K: a = 7.292 Å, b = 7.516 Å, c = 7.628 Å, α = 88.90°, β = 78.63° and γ = 80.19° (Karabach et al., Crystal Growth & Design, 2008; COD 4503810). The relaxed volume is 3.6% smaller. In the measured cell, the relaxed fractional coordinates put every atom but H within 0.21 Å of its measured place, and every H within 0.70 Å. A measured place of H is often rough, above all where it was found with X-rays, which hardly see H and put it too near the atom that it is bonded to.", "Measured: volume 9.18 Å³/atom (120 K, diffraction)."], "structure": {"cell": {"a": 7.155, "b": 7.398, "c": 7.615, "alpha": 89.85, "beta": 77.56, "gamma": 81.79}, "sites": [["N", "2i", 0.0285, 0.2723, 0.1826], ["N", "2i", 0.382, 0.6568, 0.8007], ["H", "2i", -0.0376, 0.2915, 0.3154], ["H", "2i", 0.082, 0.3891, 0.1419], ["H", "2i", 0.1406, 0.1674, 0.1645], ["H", "2i", 0.1512, 0.6153, 0.3798], ["H", "2i", 0.1807, 0.0276, 0.4223], ["H", "2i", 0.1982, 0.4809, 0.5256], ["H", "2i", 0.3861, 0.6733, 0.6671], ["H", "2i", 0.385, 0.5199, 0.8235], ["H", "2i", 0.5043, 0.6901, 0.8322], ["Cu", "2i", 0.1545, 0.7974, 0.9605], ["C", "2i", 0.1571, 0.1885, 0.7374], ["C", "2i", 0.3214, 0.0183, 0.4559], ["C", "2i", 0.339, 0.0963, 0.6163], ["C", "2i", 0.4545, 0.8364, 0.1676], ["C", "2i", 0.4804, 0.9223, 0.3379], ["O", "2i", 0.0811, 0.3429, 0.7016], ["O", "2i", 0.0829, 0.0923, 0.8643], ["O", "2i", 0.241, 0.586, 0.4586], ["O", "2i", 0.2918, 0.8916, 0.1273], ["O", "2i", 0.4135, 0.278, 0.9185]], "relaxed_in": "r²SCAN+rVV10", "before_relaxation": {"source": "a measured one from the Crystallography Open Database", "space_group": "P-1", "cell": {"a": 7.292, "b": 7.516, "c": 7.628, "alpha": 88.9, "beta": 78.63, "gamma": 80.19}, "sites": [["N", "2i", 0.0333, 0.2888, 0.1614], ["N", "2i", 0.3694, 0.6583, 0.8122], ["H", "2i", 0.0085, 0.2529, 0.277], ["H", "2i", 0.0186, 0.4114, 0.1583], ["H", "2i", 0.1547, 0.2407, 0.1097], ["H", "2i", 0.1606, 0.6131, 0.392], ["H", "2i", 0.2, 0.0195, 0.4317], ["H", "2i", 0.2218, 0.4841, 0.5011], ["H", "2i", 0.3574, 0.6765, 0.6964], ["H", "2i", 0.3771, 0.5385, 0.8367], ["H", "2i", 0.4765, 0.6962, 0.8297], ["Cu", "2i", 0.1461, 0.7961, 0.9723], ["C", "2i", 0.1597, 0.1804, 0.7362], ["C", "2i", 0.3227, 0.0116, 0.4592], ["C", "2i", 0.3404, 0.0903, 0.6165], ["C", "2i", 0.451, 0.8352, 0.1717], ["C", "2i", 0.4797, 0.9212, 0.3399], ["O", "2i", 0.0852, 0.3346, 0.7017], ["O", "2i", 0.0861, 0.0831, 0.8606], ["O", "2i", 0.2545, 0.577, 0.4561], ["O", "2i", 0.2836, 0.8761, 0.1421], ["O", "2i", 0.414, 0.2653, 0.9208]]}}, "notes_on_the_results": {"notes": ["DFT reaches this structure both by itself and after a learned potential has taken the relaxation's first steps. No distortion of lower symmetry was looked for, except any that an order of spins or orbitals brings, so the crystal may be unstable against one.", "Another state ties with parallel spins, which are shown by convention.", "The lowest orders that were compared lie within 1 meV per magnetic atom of each other, so in this method the crystal would order only below about 10 K, if at all, unless other pairs of spins couple more strongly.", "Through its 2 N and 3 O, Cu shares an edge with 1 Cu. That count leaves out C.", "The strongest bonds, judged by their lengths, form layers and separate H₂O groups, and the shortest contact between those is H–O at 1.81 Å. Between atoms other than H it is O–O at 2.76 Å.", "The magnetic order is undecided, since the lowest states are too close to rank with confidence.", "The gap depends on the order: in r²SCAN+rVV10 and on the same k-points, another state, with opposed spins and no net moment, has a gap that is 0.09 eV wider.", "The band gap runs from the top of the valence bands at the zone-boundary point k = (0, 0, 0.5) in the majority spin to the bottom of the conduction bands at a point near k = (0.33, 0.1, −0.42) in the other. At their nearest, the two edges' k-points lie 0.30 Å⁻¹ apart. The least direct gap within one spin lies at a point near k = (0.42, 0.29, 0.47). Here k is in the reciprocal axes of the conventional cell."]}, "run_times": {"relaxation_and_ground_state": ["The learned potential PET-MAD, first guess at the structure, which DFT may not use (44 atoms): 20 s on 4 vCPUs (Intel Xeon).", "r²SCAN+rVV10 single point, 25 runs: from 8 s (44 atoms, 36 k-points, light settings) to 19 s (88 atoms, 18 k-points, spin-polarised, light settings) on 16 vCPUs (AMD EPYC), summing to 6.3 min.", "r²SCAN+rVV10 relaxation, 6 runs (spin-polarised): from 35 s (44 atoms, 3×3×3 k-mesh, 12 steps) to 1.8 min (88 atoms, 60 k-points, 2 steps) on 16 vCPUs (AMD EPYC), summing to 6.5 min.", "r²SCAN+rVV10 single point with band energies, 3 runs (44 atoms, 120 k-points, spin-polarised): from 38 s (bands at 15 k-points) to 55 s (bands at 106 k-points) on 16 vCPUs (AMD EPYC), summing to 2.3 min.", "Together these used 4.0 vCPU-hours."]}}